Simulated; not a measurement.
{"formula": "Na2RhO3", "space_group": "C2/m", "property": "band gap", "method": {"name": "HSE06, without phonons or spin–orbit coupling", "program": "The DFT code, with its own PAW data", "known_error": "In our one test on a magnet of a 4d or 5d metal HSE06's gap was about 2 eV wider than the measured one, and in 44 magnetic insulators of 3d metals it missed by 0.7 eV on average."}, "notes": ["An atomic sphere holds only a third to three quarters of a 4d or 5d ion's spin.", "The remaining notes are on the crystal's structure and ground state.", "Without a U, r²SCAN can turn an insulating oxide or halide with moments into a metal.", "r²SCAN can give a metal moments that are too large, or that the real one lacks, and can choose the wrong order."], "caution": "Some of these results are doubtful; see the notes after them.", "values": {"band_gap_eV": 0.98, "gap_type": null, "least_direct_gap_eV": null, "sizes_of_the_largest_moments_within_atomic_spheres_μB": {"Rh": 0.59, "O": 0.11}}, "structure": {"cell": {"a": 5.39, "b": 9.329, "c": 5.586, "beta": 109.2}, "sites": [["Na", "2a", 0, 0, 0], ["Na", "2d", 0, 0.5, 0.5], ["Na", "4g", 0, 0.3411, 0], ["Rh", "4h", 0, 0.167, 0.5], ["O", "4i", 0.2012, 0, 0.708], ["O", "8j", 0.2442, 0.1857, 0.2937]], "relaxed_in": "r²SCAN", "starting_structure": "a calculated one, made by putting other elements into a structure from the Materials Project or the Crystallography Open Database and relaxing it with the learned potential PET-OMat"}, "ground_state": {"method": "r²SCAN", "program": "dft", "energy_above_hull_meV_per_atom": 0, "band_gap_eV": 0.0, "magnetic_order": "ferromagnetic", "kind_of_order_is_decided_in_this_method": false}, "notes_on_the_results": {"notes": ["By itself the majority spin has a gap of 3.41 eV, and the minority spin one of 0.98.", "The band edges were sought over the whole zone, but the least direct gap wasn't.", "HSE06's state is the lowest that the DFT code found in a search among other orbitals, spin states and valences, in the ground state's cell and magnetic order.", "It lies 9.7 meV per atom below the state that HSE06 reaches without a search, which over the whole zone has no gap, or one under 0.05 eV.", "Its orbitals appear to be complex ones, which carry currents even without spin–orbit coupling, since the DFT code gave up the symmetry between k and −k for them.", "Exact exchange can favour those in a structure that is held symmetric, whereas a distortion might favour real orbitals, with another gap.", "The search can miss a lower state, and doesn't try orders of the charges or orbitals that need a larger cell.", "The gap is from a k-mesh of 125 points, and changes by under 1% on one of 343.", "HSE06 can hold up moments and open a false gap in a compound of a 4d or 5d metal that is really a metal, as many ruthenates and molybdates are.", "The structure was relaxed as a metal's, since r²SCAN leaves it no gap.", "The remaining notes are on the crystal's structure and ground state.", "The magnetic order is undecided, since the lowest states are too close to rank with confidence.", "The ground state leaves out spin–orbit coupling, which is strong on Rh, and can change or remove the moments, and with them the order and any gap."]}, "run_times": {"this_property": ["HSE06 single point (12 atoms, 5×5×5 k-mesh, spin-polarised): 91 s on 16 vCPUs (Intel Xeon).", "HSE06 search for a lower state of the electrons (12 atoms, 5×5×5 k-mesh, spin-polarised): 25 min on 16 vCPUs (Intel Xeon).", "HSE06 single point with a search for the band edges (12 atoms, 5×5×5 k-mesh, spin-polarised): 4.6 min on 16 vCPUs (Intel Xeon).", "HSE06 single point with a search for the band edges, on a denser k-mesh (12 atoms, 7×7×7 k-mesh, spin-polarised): 11 min on 16 vCPUs (Intel Xeon).", "HSE06 single point, repeated for the band edges of the state without a search (12 atoms, 5×5×5 k-mesh, spin-polarised): 81 s on 16 vCPUs (Intel Xeon).", "HSE06 single point for the band edges of the state without a search (12 atoms, 5×5×5 k-mesh, spin-polarised): 51 s on 16 vCPUs (Intel Xeon).", "Together these used 12 vCPU-hours."]}}